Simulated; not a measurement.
{"formula": "BaSmCl5", "space_group": "C2/c", "property": "effective masses", "method": {"name": "r²SCAN+rVV10 without spin–orbit coupling or phonons, as the bare bands' conductivity masses, averaged over each edge's carriers at 300 K", "program": "Our DFT code and BoltzTraP2 26.3.1", "known_error": "We have no test with 4f electrons in the core, and in our tests against HSE06 with spin–orbit coupling, r²SCAN's mean masses were 8% off for the electrons of 12 semiconductors and 13% off for the holes of nine, which were mostly too light."}, "notes": ["A carrier's mass is the harmonic mean over directions.", "The distance to the next band is the least at one k-point, among the states within 0.1 eV of the edge.", "Real 4f levels, which are left out, can lie within the gap, and then take the place of a band edge.", "Coordinates of k are in the reciprocal axes of the conventional cell.", "The remaining notes are on the crystal's structure and ground state.", "Sm is calculated as trivalent, with its 4f electrons held in the core, so their moment and levels are left out. Its PAW file is pslibrary's, regenerated with an added f projector that was set by agreement with VASP.", "Sm's empty 4f level may really lie below the conduction band, and narrow the gap.", "The gap in r²SCAN+rVV10 is usually too narrow, unless a real 4f level lies inside it."], "structure": {"cell": {"a": 5.506, "b": 19.288, "c": 6.837, "beta": 92.95}, "sites": [["Ba", "4e", 0, 0.1727, 0.25], ["Sm", "4e", 0, 0.4222, 0.25], ["Cl", "4e", 0, 0.871, 0.25], ["Cl", "8f", 0.0072, 0.31, 0.9951], ["Cl", "8f", 0.2461, 0.4669, 0.5993]], "relaxed_in": "r²SCAN+rVV10", "starting_structure": "a calculated one from the Alexandria database"}, "values": {"electron_mass_mₑ": 1.6, "electron_masses_by_direction_mₑ": {"at 3° from the normal to the bc plane": 1.4, "at 3° from c": 1.8, "along b": 1.9}, "electron_density_of_states_mass_mₑ": 2.4, "effective_density_of_conduction_states_at_300_K_per_cm3": 9.3e+19, "conduction_bottom_at": "near k = (0.06, 0, −0.27)", "distance_to_the_next_conduction_band_eV": 0.08, "hole_mass_mₑ": 1.5, "hole_masses_by_direction_mₑ": {"at 17° from a": 0.83, "at 17° from the normal to the ab plane": 1.8, "along b": 4.1}, "hole_density_of_states_mass_mₑ": 1.5, "effective_density_of_valence_states_at_300_K_per_cm3": 4.7e+19, "valence_top_at": "Γ", "distance_to_the_next_valence_band_eV": 0.3}, "ground_state": {"method": "r²SCAN+rVV10", "program": "our DFT code", "energy_above_hull_meV_per_atom": 0, "magnetic_order_without_4f_moments": "none"}, "run_times": {"this_property": ["Our DFT code, r²SCAN+rVV10 single point with band energies, 6 runs (14 atoms, 36 k-points): from 9 s (bands at 26 k-points) to 26 s (bands at 320 k-points) on 16 vCPUs (Intel Xeon), summing to 1.9 min.", "Our DFT code, r²SCAN+rVV10 single point with band energies (14 atoms, 36 k-points, bands at 1 k-point): 16 s on 4 vCPUs (Intel Xeon).", "BoltzTraP2, band interpolation and Boltzmann transport (14 atoms, 5 bands, 559 irreducible k-points): 22 s on 4 vCPUs (AMD EPYC).", "Together these used 33 vCPU-minutes."]}}